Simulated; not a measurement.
{"formula": "Zr3TaN4", "space_group": "R-3m", "property": "plasma frequency and Fermi velocity", "method": {"name": "r²SCAN", "program": "The DFT code and BoltzTraP2 26.3.1", "known_error": "In our tests on 28 metals, its plasma frequencies missed the measured ones by 13% in the median and were mostly too high, most of all in the magnets Fe and FeSn, at 1.7 and 2.6 times the measured."}, "notes": ["BoltzTraP2 interpolated the bands from 4743 irreducible k-points. The sums over the Fermi surface are at 300 K, without spin–orbit coupling. The plasma frequency is Drude's, unscreened. All electrons are taken to have one mean free path λ, which isn't calculated. Correlations that make electrons heavier are left out."], "structure": {"cell": {"a": 3.21, "c": 31.351}, "sites": [["Zr", "3a", 0, 0, 0], ["Zr", "6c", 0, 0, 0.2483], ["Ta", "3b", 0, 0, 0.5], ["N", "6c", 0, 0, 0.1284], ["N", "6c", 0, 0, 0.3761]], "relaxed_in": "r²SCAN", "starting_structure": "a calculated one from the Alexandria database"}, "values": {"plasma_frequency_eV": 7.91, "rms_fermi_velocity_1e5_m_per_s": 9.14, "resistivity_times_mean_free_path_1e-16_ohm_m2": 7.48, "lowest_plasma_frequency_eV": 7.84, "highest_plasma_frequency_eV": 7.95, "resistivity_times_mean_free_path_along_best_axis_1e-16_ohm_m2": 7.24, "resistivity_times_mean_free_path_along_worst_axis_1e-16_ohm_m2": 8.02}, "ground_state": {"method": "r²SCAN", "program": "dft", "energy_above_hull_meV_per_atom": 98, "magnetic_order": "none"}, "notes_on_the_results": {"notes": ["The plasma frequency is 7.95 eV in the ab plane and 7.84 along c, with a root mean square of 7.91. On their own k-mesh, these sums have 0.33 states per eV and atom at the Fermi level.", "The resistivity times λ is 7.24 × 10⁻¹⁶ Ω m² in the ab plane and 8.02 along c, with a harmonic mean of 7.48."]}, "run_times": {"this_property": ["r²SCAN single point with band energies, 2 runs (8 atoms, 432 k-points): 15 s (bands at 111 k-points) and 19 s (bands at 198 k-points) on 4 vCPUs (Intel Xeon).", "r²SCAN single point with band energies, 9 runs (8 atoms, 432 k-points): from 7 s (bands at 320 k-points) to 17 s (bands at 1,581 k-points) on 16 vCPUs (AMD EPYC), summing to 1.8 min.", "BoltzTraP2, band interpolation and Boltzmann transport, 4 runs (8 atoms, 6 bands): from 15 s (198 irreducible k-points) to 21 s (1,456 irreducible k-points) on 4 vCPUs (AMD EPYC), summing to 72 s.", "BoltzTraP2, band interpolation and Boltzmann transport (8 atoms, 6 bands, 4,743 irreducible k-points): 92 s on 32 vCPUs (AMD EPYC).", "Together these used 84 vCPU-minutes."]}}